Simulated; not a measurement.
{"formula": "Bi2S3", "space_group": "R-3m", "property": "Seebeck coefficient against doping and temperature", "of": {"carriers": "electrons"}, "method": {"name": "Boltzmann equation at a constant relaxation time, on HSE06's bands with spin–orbit coupling, as our own script fitted them to its levels and r²SCAN's", "program": "The DFT code and BoltzTraP2 26.3.1", "known_error": "In our tests on 16 doped crystals with gaps under 1 eV in r²SCAN, it missed 66 measured coefficients by 20 μV/K in the median, and nine in ten by under 70. Our checks add no k-points between the lines that a note describes, so a value can occasionally be off by several times what they show, above all where many bands cross near an edge, as in a supercell."}, "notes": ["Each mass is that of one parabolic band with as many electrons and the same conductivity or Seebeck coefficient. Those are of the electrons alone, and count the undoped crystal's own among them.", "While one sign of carrier conducts, the coefficient depends on how the relaxation time changes with energy, and not on its length. The second set of values has scattering in proportion to the density of states, which in doped crystals missed measurements by more, nearly always falling short, and sometimes had the wrong sign.", "The highest power factor is sought among the dopings of 10¹⁷ to 10²¹ per cm³ that give the coefficient the carriers' own sign, and leave the Fermi level within 0.5 eV of the gap.", "Doping only moves the Fermi level in the static crystal's bands, which is crude at 10²¹ per cm³. Phonon drag and polarons are left out, and whether the crystal can be so doped or so heated isn't calculated.", "The remaining notes are on the crystal's structure and ground state.", "The ground state's two gaps alone don't show whether spin–orbit coupling has inverted the bands.", "Without spin–orbit coupling, the gap in r²SCAN+rVV10 of a compound of Pb, Bi or Po can be far wider than the real one, as it is in PbTe and Bi₂Te₃.", "With spin–orbit coupling a gap in r²SCAN+rVV10 is usually too narrow, unless the bands are inverted, so it needn't be nearer the real one than the gap without."], "caution": "Some of these results are doubtful; see the notes after them.", "values": {"net_doping_per_cm3": [1e+18, 1e+19, 1e+20, 1e+21], "seebeck_coefficient_microvolt_per_K": {"300 K": [-330, -153, -54, null], "600 K": [-432, -246, -98, null], "900 K": [-253, -295, -134, null]}, "seebeck_coefficient_with_scattering_by_density_of_states_microvolt_per_K": {"300 K": [-270, -97, -18, null], "600 K": [-361, -173, -47, null], "900 K": [-344, -228, -78, null]}, "seebeck_coefficient_by_axis_microvolt_per_K": {"a": {"300 K": [-331, -155, -56, null], "600 K": [-436, -249, -101, null], "900 K": [-297, -300, -136, null]}, "c": {"300 K": [-312, -131, 16, null], "600 K": [-373, -192, -8, null], "900 K": [246, -183, -48, null]}}, "conductivity_over_relaxation_time_1e18_per_ohm_m_s": {"300 K": [0.12, 1.2, 8.4, null], "600 K": [0.1, 1.0, 8.0, null], "900 K": [0.21, 0.9, 7.4, null]}, "conductivity_over_relaxation_time_by_axis_1e18_per_ohm_m_s": {"a": {"300 K": [0.17, 1.6, 12, null], "600 K": [0.15, 1.4, 12, null], "900 K": [0.29, 1.3, 11, null]}, "c": {"300 K": [0.028, 0.24, 0.76, null], "600 K": [0.019, 0.16, 0.63, null], "900 K": [0.051, 0.12, 0.53, null]}}, "undoped_seebeck_coefficient_microvolt_per_K": {"300 K": -492, "600 K": -227, "900 K": -142}, "undoped_seebeck_coefficient_with_scattering_by_density_of_states_microvolt_per_K": {"300 K": -873, "600 K": -501, "900 K": -354}, "undoped_seebeck_coefficient_by_axis_microvolt_per_K": {"a": {"300 K": -582, "600 K": -300, "900 K": -209}, "c": {"300 K": 175, "600 K": 339, "900 K": 402}}, "undoped_conductivity_over_relaxation_time_1e18_per_ohm_m_s": {"300 K": 7.8e-06, "600 K": 0.011, "900 K": 0.17}, "undoped_conductivity_over_relaxation_time_by_axis_1e18_per_ohm_m_s": {"a": {"300 K": 1e-05, "600 K": 0.014, "900 K": 0.23}, "c": {"300 K": 2.8e-06, "600 K": 0.0037, "900 K": 0.056}}, "undoped_carriers_of_each_sign_per_cm3": {"300 K": 46000000000000.0, "600 K": 7.3e+16, "900 K": 1.4e+18}, "fermi_level_above_the_conduction_band_bottom_eV": {"300 K": [-0.03, 0.05, 0.21, null], "600 K": [-0.13, 0.0, 0.19, null], "900 K": [-0.2, -0.07, 0.17, null]}, "conductivity_mass_in_electron_masses": {"300 K": [0.23, 0.24, 0.33, null], "600 K": [0.27, 0.28, 0.35, null], "900 K": [0.31, 0.32, 0.38, null]}, "seebeck_mass_in_electron_masses": {"300 K": [0.28, 0.29, 0.39, null], "600 K": [0.32, 0.33, 0.38, null], "900 K": [0.35, 0.35, 0.37, null]}, "highest_power_factor_over_relaxation_time_1e10_W_per_m_K2_s": {"300 K": 2.8, "600 K": 8.2, "900 K": 13}, "doping_at_that_power_factor_per_cm3": {"300 K": 2e+19, "600 K": 5e+19, "900 K": 8e+19}, "seebeck_coefficient_at_that_power_factor_microvolt_per_K": {"300 K": -113, "600 K": -134, "900 K": -151}, "gap_of_these_bands_eV": 0.61}, "structure": {"cell": {"a": 4.017, "c": 28.092}, "sites": [["Bi", "6c", 0, 0, 0.3997], ["S", "3a", 0, 0, 0], ["S", "6c", 0, 0, 0.216]], "relaxed_in": "r²SCAN+rVV10", "starting_structure": "a guess, made by putting other elements into another crystal's structure, and relaxing or resizing it with learned potentials"}, "ground_state": {"method": "r²SCAN+rVV10", "program": "dft", "energy_above_hull_meV_per_atom": 33, "magnetic_order": "none"}, "notes_on_the_results": {"notes": ["The bands are r²SCAN's, corrected by a fit to HSE06's own levels at 58 k-points. Near the edges the fit misses a point that is left out of it by about 2 meV, on average.", "The bands have a gap of 0.61 eV, against a gap of 0.38 eV in r²SCAN with spin–orbit coupling.", "Within 0.3 eV of their bottom, the conduction bands have minima at Γ (one valley).", "The sums count the calculated bands' states within 1.2 eV of the band edges, with BoltzTraP2's limit on the Fermi function's argument (fd._FD_XMAX) set to 60. For the second set, our script finds the mean squared velocity at each energy in bins of 0.005 meV, on up to eight randomly shifted k-meshes.", "BoltzTraP2 interpolated the bands from 1,166 k-points that symmetry leaves distinct, and misses further points near the edges by about 1 meV. The crystal's lattice planes lie up to 9.4 Å apart, so each k-point near a band edge was put on a line of 16 across the zone, at right angles to those planes. As a check, the sums were repeated with lines of half as many, and with a Fourier series that is smoother from one line to the next, each time with other random shifts. That changes the given tables of Seebeck coefficients and conductivities by 1% or less, with a coefficient's size taken as at least 86 μV/K and at most 500.", "The undoped crystal's own electrons and holes change the coefficient by 10 μV/K or more up to 10¹⁸ per cm³ at 900 K, and the second set's often at heavier doping and lower temperature too. Those values hang on the gap, and on giving electrons and holes the same relaxation time.", "The undoped values hang on the gap, and the coefficient above all on the assumption that electrons and holes have the same relaxation time. At 300 and 600 K they hold only for a perfect crystal, since a real one's defects can outnumber so few carriers.", "A null Seebeck coefficient at one doping is where the Fermi level would lie over 0.5 eV beyond the gap, which wasn't calculated.", "The values without an axis are for grains of all orientations side by side. It can conduct under 5% as well along c as it does at best, so the coefficient there is of little use, and a few carriers of the other sign can set it.", "The remaining notes are on the crystal's structure and ground state.", "The crystal lies 33 meV per atom above another structure of this formula, a measured one (COD 9003474) in space group Pnma."]}, "run_times": {"this_property": ["r²SCAN single point, 2 runs (5 atoms): 3 s (100 k-points) and 5 s (392 k-points) on 4 vCPUs (AMD EPYC).", "r²SCAN single point with band energies, 2 runs (5 atoms, 100 k-points): 4 s (bands at 4 k-points) and 6 s (bands at 50 k-points) on 4 vCPUs (AMD EPYC).", "r²SCAN+SOC single point with band energies, 2 runs (5 atoms, 100 k-points): 7 s (bands at 48 k-points) and 13 s (bands at 131 k-points) on 16 vCPUs (AMD EPYC).", "r²SCAN+SOC single point with band energies, 2 runs (5 atoms, 100 k-points): 11 s (bands at 10 k-points) and 14 s (bands at 34 k-points) on 4 vCPUs (AMD EPYC).", "Gaussian-process model of a hybrid's correction to the bands, 3 runs: 1 s each on 4 vCPUs (AMD EPYC), summing to 3 s.", "HSE06+SOC single point with band energies, 2 runs (5 atoms, 50 k-points, light settings): 55 s (bands at 20 k-points) and 80 s (bands at 28 k-points) on 16 vCPUs (AMD EPYC).", "r²SCAN+SOC single point with band energies, 4 runs (5 atoms, 100 k-points): from 13 s (bands at 246 k-points) to 26 s (bands at 247 k-points) on 16 vCPUs (Intel Xeon), summing to 84 s.", "BoltzTraP2, band interpolation and Boltzmann transport, 3 runs (5 atoms, 3 bands): from 14 s (590 irreducible k-points) to 22 s (1,166 irreducible k-points) on 4 vCPUs (AMD EPYC), summing to 53 s.", "BoltzTraP2, band interpolation and search for valleys (5 atoms, 3 bands, 185 irreducible k-points): 6 s on 4 vCPUs (AMD EPYC).", "Together these used 71 vCPU-minutes."]}}